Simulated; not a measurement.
{"formula": "LaTiSb2", "space_group": "P4/nmm", "property": "magnetic ordering temperature, exchange couplings and magnons", "method": {"name": "r²SCAN linear response, with a classical Monte Carlo", "program": "The DFT code and UppASD 6.0.2"}, "notes": ["The spins are turned slightly, with all the electrons free to relax, and the energy is mapped on E = −Σ J e·e over pairs of unit vectors, so a positive J favours parallel spins.", "The Curie–Weiss temperature is much rougher than an ordering temperature, and can have the wrong sign where couplings compete.", "A coupling's neighbours are the number of such pairs that an atom of its first site has, on average.", "The values leave out spin–orbit coupling.", "The remaining notes are on the crystal's structure and ground state.", "r²SCAN+rVV10 can give a metal moments that are too large, or that the real one lacks, and can choose the wrong order."], "caution": "Some of these results are doubtful; see the notes after them.", "structure": {"origin_choice": 2, "cell": {"a": 4.308, "c": 11.454}, "sites": [["La", "2c", 0.25, 0.25, 0.2768], ["Ti", "2a", 0.75, 0.25, 0], ["Sb", "2b", 0.75, 0.25, 0.5], ["Sb", "2c", 0.25, 0.25, 0.8364]], "relaxed_in": "r²SCAN+rVV10", "starting_structure": "a calculated one from the Open Quantum Materials Database"}, "values": {"neel_temperature_K": 165, "mean_field_temperature_K": 312, "curie_weiss_temperature_K": 304, "model_keeps_the_order": true, "magnon_bandwidth_meV": 322, "mean_spins_with_what_they_induce_μB": {"Ti": 1.24}, "chief_couplings": [{"pair": "Ti–Ti", "distance_Å": 3.05, "neighbours": 4, "spins": "parallel", "J_meV": 23.9}, {"pair": "Ti–Ti", "distance_Å": 4.31, "neighbours": 4, "spins": "parallel", "J_meV": -5.3}, {"pair": "Ti–Ti", "distance_Å": 6.81, "neighbours": 8, "spins": "parallel", "J_meV": 0.49}, {"pair": "Ti–Ti", "distance_Å": 9.63, "neighbours": 8, "spins": "parallel", "J_meV": 0.8}, {"pair": "Ti–Ti", "distance_Å": 13.33, "neighbours": 8, "spins": "opposed", "J_meV": -0.09}, {"pair": "Ti–Ti", "distance_Å": 13.33, "neighbours": 8, "spins": "opposed", "J_meV": -0.02}]}, "ground_state": {"method": "r²SCAN+rVV10", "program": "dft", "energy_above_hull_meV_per_atom": 84, "magnetic_order": "antiferromagnetic", "kind_of_order_is_decided_in_this_method": false}, "notes_on_the_results": {"notes": ["In this calculation it is a metal.", "All of one atom's couplings add up to: Ti +80.8 meV. In such a sum each counts as positive where it favours this order. The model fades them out between 12 and 24 Å, and each sum is of the faded ones, though the chief couplings are given whole. In the model, parallel spins lie 1.1 meV per spin above this order, with the structure held.", "In the model this order is stable against every small turn, so no spiral, canting or other order lies lower.", "In one direction its order has next to no stiffness, since its layers or chains are hardly coupled or since couplings cancel, and a lone layer or chain of such spins never quite orders. So the Monte Carlo's figure is only an estimate: the temperature at which the order spreads across the finite sample that was simulated, or across one of its layers. Whether and where the real crystal orders would depend on its anisotropy and on quantum fluctuations, which are left out.", "The magnons are from linear spin-wave theory without anisotropy, and long waves travel at 5.9 km/s in the fastest direction. The long waves' speed in the slowest direction couldn't be settled. But the long waves depend too much on distant couplings for that to be given as a value. The higher magnons would be broadened by the electrons' spin flips.", "The response is on a k-mesh of 288 points, with a smearing of 0.1 eV.", "A metal's distant couplings converge slowly. In our test on 142 metals of up to 16 atoms, by the force theorem, a k-mesh 1.5 times as fine, with the couplings faded out by 36 Å, changed the mean-field temperature by a median 1%. It changed those stiffnesses and magnon speeds that we would give as values by a median 3%, and one in ten by over 14%, and it reversed the order's stability against small turns in 9 of the metals.", "The remaining notes are on the crystal's structure and ground state.", "The magnetic order is undecided, since the lowest states are too close to rank with confidence."]}, "run_times": {"this_property": ["r²SCAN single point (16 atoms, 50 k-points, spin-polarised, light settings): 12 s on 4 vCPUs (AMD EPYC).", "r²SCAN single point with exchange couplings (16 atoms, 288 k-points, spin-polarised): 14 min on 16 vCPUs (Intel Xeon).", "UppASD, classical Heisenberg Monte Carlo temperature scan with the model's ground state and spin waves (4 spins and 1,048 couplings per cell, supercells of some thousands of spins): 7.7 min on 2 vCPUs (AMD EPYC).", "Together these used 4.0 vCPU-hours."]}}